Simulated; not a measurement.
{"formula": "Y4CS2", "space_group": "Cmmm", "property": "surface energy and work function", "of": {"face": "(1 1 0)", "termination": "half a plane of S, with 2 Y at 1.73 Å beneath it as cut"}, "method": {"name": "r²SCAN on a slab", "program": "dft", "known_error": "In our r²SCAN tests, work functions were 0.2 eV too low on average and up to 0.7 (37 faces of 16 crystals), and five elements' mean surface energies within 21% of measurement; compounds' are untested."}, "notes": ["The surface stress is rough: in our test on one face of a metal, it went from 0.8 to 1.9 N/m with the mesh and the thickness.", "The cut leaves half of one plane on each side, and a face that ends in a whole plane can have very different values.", "The cut breaks 11.9 Y–S (2.72 Å) bonds per nm², for the two new faces together.", "The slab is bare and stoichiometric. A learned potential (PET-OMat) chose its cut and starting positions, from which r²SCAN relaxed it. A reconstruction may have been missed, and no other thickness was tried."], "values": {"surface_energy_J_per_m2": 1.14, "work_function_eV": 4.19, "tensile_surface_stress_averaged_over_directions_N_per_m": 0.3, "outer_atoms_move_out_from_slab_middle_A": {"S": -0.04}}, "structure": {"cell": {"a": 7.733, "b": 10.85, "c": 3.787}, "sites": [["Y", "4g", 0.2792, 0, 0], ["Y", "4j", 0, 0.271, 0.5], ["C", "2c", 0.5, 0, 0.5], ["S", "4e", 0.25, 0.25, 0]], "relaxed_in": "r²SCAN", "starting_structure": "a calculated one from the Alexandria database", "slab": {"atoms": 28, "thickness_A": 12.6, "surface_cell": {"a": 3.79, "b": 13.32, "gamma": 90.0}}}, "ground_state": {"method": "r²SCAN", "program": "dft", "energy_above_hull_meV_per_atom": 46, "magnetic_order": "none"}, "notes_on_the_results": {"notes": ["Another cut of this face gives 1.14 J/m², as the mean of its two sides."]}, "run_times": {"this_property": ["The learned potential PET-OMat, first guess at the structure, which DFT may not use (7 atoms): 12 s on 4 vCPUs (AMD EPYC).", "The learned potential PET-OMat, screening and relaxations of candidate slabs, 3 runs (at most 112 atoms): from 36 s (1 face) to 2.7 min (13 faces) on 16 vCPUs, summing to 4.2 min.", "r²SCAN relaxation in a fixed cell, 5 runs (cell with vacuum, 5 steps): from 28 s (28 atoms, 25 k-points) to 75 s (42 atoms, 30 k-points) on 16 vCPUs (Intel Xeon), summing to 3.6 min.", "r²SCAN single point, 10 runs: from 7 s (7 atoms, 1,260 k-points) to 1.9 min (42 atoms, 60 k-points, cell with vacuum) on 16 vCPUs, summing to 6.1 min.", "Together these used 3.7 vCPU-hours.", "These runs were for 5 cuts of its faces together."]}}